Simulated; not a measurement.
{"formula": "MnRhO4", "space_group": "Cmmm", "property": "relaxed structure and formation energy", "method": {"name": "r²SCAN+U (U = 1.7 eV on Mn)", "program": "dft", "known_error": "On oxides and halides with a U in our tests, it missed measured formation enthalpies by 0.03 eV per atom and volumes by 1% on average. Its competing phases and elements may have used any of our builds. Put on one zero, their energies agreed within 0.13 meV per atom in nine of ten, but about one magnetic run in fifty ended in another state."}, "notes": ["A learned potential took the relaxation's first steps, and DFT finished it. No distortion of lower symmetry was looked for, except any that an order of spins or orbitals brings, so the crystal may be unstable against one.", "The hull is built from a list of measured and predicted phases of these elements, in the same method. Most of those were relaxed by a learned potential and then loosely by DFT, which in a few left the potential's cell as it was.", "The energies of the metals with a U, and of O₂, F₂ and Cl₂, each have a shift that is fitted to measured formation enthalpies.", "The states at the Fermi level are averaged over about 0.1 eV.", "A label such as O1 counts that element's sites, in the structure's order.", "The formation energy is relative to Mn's fitted energy, fcc Rh and O₂'s fitted energy.", "A non-collinear magnetic order, of which none was calculated, may be lower.", "The calculation leaves out spin–orbit coupling, which is strong on Rh, and can change or remove the moments, and with them the order and any gap.", "r²SCAN+U can choose the wrong magnetic order, or give one to a crystal that really has none."], "caution": "Some of these results are doubtful; see the notes after them.", "structure": {"cell": {"a": 6.307, "b": 6.304, "c": 2.983}, "sites": [["Mn", "2a", 0, 0, 0], ["Rh", "2c", 0.5, 0, 0.5], ["O", "4h", 0.1882, 0, 0.5], ["O", "4i", 0, 0.2998, 0]], "relaxed_in": "r²SCAN+U (U = 1.7 eV on Mn)", "before_relaxation": {"source": "a calculated one, made by putting other elements into a structure from the Materials Project or the Crystallography Open Database and relaxing it with the learned potential PET-OMat", "space_group": "Cmmm", "cell": {"a": 6.357, "b": 6.407, "c": 3.043}, "sites": [["Mn", "2a", 0, 0, 0], ["Rh", "2c", 0.5, 0, 0.5], ["O", "4h", 0.1917, 0, 0.5], ["O", "4i", 0, 0.3033, 0]]}}, "values": {"formation_energy_eV_per_atom": -1.41, "energy_above_hull_meV_per_atom": 35, "band_gap_eV": 0.0, "states_at_fermi_level_per_eV_per_atom": 0.3, "unenhanced_sommerfeld_coefficient_mJ_per_K2_per_mol_of_atoms": 0.7, "density_g_per_cm3": 6.21, "volume_Å3_per_atom": 9.88, "magnetic_order": "ferrimagnetic", "kind_of_order_is_decided_in_this_method": true, "net_moment_μB_per_formula_unit": 2.09, "dimensions_of_bonding": 3, "is_polar": false, "nearest_neighbours_Å": {"Mn–O": 1.89, "Rh–O": 1.95}, "neighbours": {"Mn": "6 O (2 at 1.89 and 4 at 1.91 Å) [MnO₆ octahedron, angles 77 to 103°]", "Rh": "6 O (4 at 1.95 and 2 at 1.97 Å) [RhO₆ octahedron, angles 80 to 100°]", "O1": "2 Mn at 1.91 Å and 1 Rh at 1.97 Å", "O2": "1 Mn at 1.89 Å and 2 Rh at 1.95 Å"}, "shortest_distances_of_other_pairs_Å": {"Mn–Mn": 2.98, "Rh–Rh": 2.98, "Mn–Rh": 3.49}, "lowest_mixture_of_other_formulas": [{"formula": "MnO2", "space_group": "P4_2/mnm", "share_of_atoms": 0.5, "formation_energy_eV_per_atom": -1.836, "structure_is_from": "the Materials Project"}, {"formula": "RhO2", "space_group": "P4_2/mnm", "share_of_atoms": 0.5, "formation_energy_eV_per_atom": -1.055, "structure_is_from": "the Materials Project"}], "energy_above_that_mixture_meV_per_atom": 35}, "notes_on_the_results": {"notes": ["Through its 6 O, Mn shares edges with 2 Mn, and corners with 8 Rh. Through its 6 O, Rh shares edges with 2 Rh, and corners with 8 Mn.", "Another structure of this formula, one from Alexandria in space group I4_1md, lies 14 meV per atom below the crystal. That structure has a formation energy of −1.423 eV per atom and 9.9 Å³ per atom, and is listed with 12 atoms in its primitive cell. On its own mesh of k-points, that structure's gap is zero in r²SCAN+U (a full calculation may find another magnetic order, and a gap that differs by about 1 eV).", "Occupations of the d shells' natural orbitals, out of 1 for each spin, with U = 1.7 eV on Mn: Mn, majority 0.99 × 2, 0.98, 0.51, 0.49 and minority 0.32, 0.30, 0.17, 0.14, 0.07.", "The electrons with a U may settle in several states, and this is the lowest that a search found in this cell.", "It has no gap, as the valence and conduction bands overlap, by at least 0.48 eV.", "The crystal comes out as a metal with its U, which suits insulators: a U favours moments, and an order of charges or orbitals that would open a gap can be missed."]}, "run_times": {"relaxation_and_ground_state": ["r²SCAN+U single point, 3 runs (spin-polarised): from 10 s (6 atoms, 144 k-points) to 4.9 min (24 atoms, 75 k-points, light settings) on 4 vCPUs, summing to 7.4 min.", "r²SCAN+U single point (24 atoms, 96 k-points, spin-polarised, light settings): 24 s on 16 vCPUs (Intel Xeon).", "r²SCAN+U search for the lowest filling of the orbitals, 2 runs (6 atoms, 54 k-points, spin-polarised, light settings): 5 to 8 s each on 4 vCPUs (AMD EPYC).", "r²SCAN+U single point, 31 runs: from 4 s (6 atoms, 90 k-points, spin-polarised, light settings) to 63 s (12 atoms, 864 k-points, spin-polarised) on 4 vCPUs, summing to 6.2 min.", "r²SCAN+U single point, 2 runs (spin-polarised, light settings): 9 s (24 atoms, 80 k-points) and 10 s (12 atoms, 192 k-points) on 16 vCPUs (AMD EPYC).", "r²SCAN+U relaxation, 4 runs (spin-polarised): from 14 s (6 atoms, 600 k-points, 8 steps) to 1.7 min (24 atoms, 180 k-points, 5 steps) on 16 vCPUs (AMD EPYC), summing to 3.1 min.", "r²SCAN+U relaxation (24 atoms, 180 k-points, spin-polarised, 5 steps): 5 s on one H100 GPU.", "r²SCAN+U single point with band energies, 4 runs (6 atoms, 1,728 k-points, spin-polarised): from 13 s (bands at 4 k-points) to 53 s (bands at 907 k-points) on 4 vCPUs, summing to 2.2 min.", "r²SCAN+U single point with band energies (6 atoms, 1,728 k-points, bands at 11 k-points, spin-polarised): 10 s on 16 vCPUs (AMD EPYC).", "Together these used 2.1 vCPU-hours and 5 s of an H100."]}}